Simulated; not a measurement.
{"material": "amorphous Pb₅₀Bi₂₀Ba₁₀Te₂₀ oxide", "nominal_atomic_percent": {"Ba": 4.35, "Bi": 8.7, "O": 56.52, "Pb": 21.74, "Te": 8.7}, "how_its_cells_were_made": "The learned potential PET-MAD-S 1.6 cooled 6 melts of about 100 atoms (starting temperature 3900 to 4400 K) at 86 to 96 K/ps, with its pressure corrected to DFT's, to 45% of their starting temperature, and then to 300 K in a few ps. VASP, in r²SCAN+rVV10 without spin, then relaxed each glass's atoms and volume at 0 K. Springs kept the hot anions from pairing. So fast a quench leaves more disorder than a real glass has, and the composition may really crystallise or unmix.", "cells": 6, "density": {"method": "The volume that VASP's r²SCAN+rVV10 gave after the learned potential's quench.", "known_error": "It was 4% from the measured density (root mean square) in 45 oxide glasses and dense films.", "g_per_cm3": 7.35}, "thermal_conductivity": {"method": "Calculated by the harmonic theory of Allen and Feldman, in r²SCAN+rVV10 without spin, by our plane-wave PAW DFT code. That relaxed each cell's atoms again at its volume, to 0.003 eV/Å, and found its force constants by perturbation theory, at 500 eV and Γ. They were interpolated to 4×4×4 wavevectors, with the long-ranged forces of the Born charges. A mode's diffusivity sums its couplings to the others by the heat flux, and we gave that sum's delta function a Gaussian's standard deviation of 0.6 to 0.64 meV, which is four spacings of the lower half of the modes. The modes have Bose–Einstein statistics, and the structure is frozen at every temperature. Anharmonicity, the long free paths of sound waves, any electrons' heat and a film's interfaces are left out.", "known_error": "It usually reads low, and it failed its check on films. For about 55 bulk oxide glasses at room temperature, it gave a median 0.8 of the measured value, and 0.65 to 1.1 for eight in ten. About a quarter of those were measured as diffusivities, which we multiplied by our own heat capacities. For 19 oxide and nitride films the median was 0.8 too, but that range was 0.5 to 1.6, and it predicted the changes between one laboratory's films no better than assuming none. In–Zn and In–Ga–Zn oxides read 0.45 to 0.75, and no oxide of Hf or Zr could be checked. Other temperatures are nearly unchecked, and the cold values can be much lower still, as Si₃N₄'s was at 100 K.", "numerical_tests": "In tests on three to fourteen oxide cells each, other k-points, a higher cutoff or HSE06 moved the value at 300 K by under 2%. Twice the atoms moved Al₂O₃'s by 2%, and SiO₂'s by −1 ± 8%. VASP's force constants, with our own sum, agreed within 3% in two cells.", "cautions": ["Some of these results are doubtful; see the notes after them."], "at_300_k_w_per_m_k": 0.303, "its_standard_error_over_the_cells": 0.009, "by_cell_at_300_k_w_per_m_k": {"1": 0.304, "2": 0.288, "3": 0.328, "4": 0.306, "5": 0.269, "6": 0.322}, "thermal_diffusivity_at_300_k_mm2_per_s": 0.173, "by_temperature_w_per_m_k": {"100 K": 0.197, "150 K": 0.239, "200 K": 0.269, "250 K": 0.289, "300 K": 0.303, "400 K": 0.319, "500 K": 0.328, "600 K": 0.333}, "notes_on_the_results": {"cautions": ["In cells 3 and 5, some interpolated modes away from Γ are imaginary, and are left out."]}}, "minimum_thermal_conductivity": {"method": "Cahill and Pohl's formula, for comparison, with the speeds of sound from Voigt's averages of VASP's r²SCAN+rVV10 elastic constants. For those a learned potential proposed how the ions follow a strain.", "known_error": "For about 75 oxides and nitrides, the value at 300 K was a median 1.0 times the measured one, and 0.7 to 1.6 for eight in ten. Such cells' Young's moduli average about a fifth under the measured ones, so the speeds are probably a tenth low.", "longitudinal_and_transverse_speeds_km_per_s": [2.27, 1.24], "at_300_k_w_per_m_k": 0.35, "at_high_temperature_w_per_m_k": 0.36}, "thermodynamics": {"method": "Our harmonic sums over the same r²SCAN+rVV10 modes of our DFT code, at constant volume.", "known_error": "They weren't checked against measurements. They leave out anharmonicity, expansion, the glass transition and the configurational entropy.", "heat_capacity_j_per_g_k": {"100 K": 0.144, "150 K": 0.181, "200 K": 0.207, "250 K": 0.225, "300 K": 0.238, "400 K": 0.253, "500 K": 0.261, "600 K": 0.266}, "vibrational_entropy_at_300_k_j_per_k_and_mole_of_atoms": 32.2, "zero_point_energy_mev_per_atom": 46.7}, "vibrations": {"method": "Our sums over the same harmonic r²SCAN+rVV10 modes and Allen–Feldman diffusivities of our DFT code, with the cells pooled. A participation ratio is 1 where all atoms share a mode's energy equally.", "known_error": "They weren't checked against measurements. In four cells of various glasses, VASP's wavenumbers agreed within about 5 cm⁻¹ (root mean square). So small a cell describes the lowest band poorly, and overstates a localised mode's participation ratio.", "columns": ["per cent of the modes", "their mean diffusivity in mm²/s", "per cent of the conductivity at 300 K", "their mean participation ratio at Γ", "per cent of the infrared intensity at Γ, by the Born charges of every cell"], "by_wavenumber_per_cm": {"0 to 50": [11.6, 0.295, 23.2, 0.28, 0.5], "50 to 100": [18.8, 0.18, 22.8, 0.3, 2.4], "100 to 150": [13.8, 0.128, 11.7, 0.3, 4.1], "150 to 200": [7.5, 0.112, 5.4, 0.24, 4.4], "200 to 250": [6.6, 0.139, 5.6, 0.19, 7.8], "250 to 300": [5.7, 0.141, 4.7, 0.17, 10.4], "300 to 350": [6.9, 0.179, 6.8, 0.21, 13.8], "350 to 400": [6.2, 0.196, 6.3, 0.2, 10.7], "400 to 450": [4.7, 0.182, 4.2, 0.16, 9.0], "450 to 500": [4.1, 0.201, 3.7, 0.13, 9.1], "500 to 550": [3.2, 0.179, 2.4, 0.11, 6.2], "550 to 600": [2.3, 0.1, 0.9, 0.08, 3.9], "600 to 650": [2.7, 0.118, 1.1, 0.07, 8.5], "650 to 700": [2.9, 0.119, 1.0, 0.08, 5.9], "700 to 750": [2.3, 0.051, 0.3, 0.05, 2.8], "750 to 800": [0.7, 0.015, 0.0, 0.04, 0.5]}}, "dielectric_response": {"method": "Perturbation theory in r²SCAN+rVV10 by our DFT code, on a shifted 2×2×2 mesh, with the ions' part from the harmonic modes at Γ. One soft mode can dominate that part in a cell, so these are medians over every cell.", "known_error": "These weren't themselves checked against measurements. In 356 oxide cells both constants were a median 2% above those of a method in VASP, whose static constant erred by about 25% against measured oxides. That one was 1.6 to 1.8 times too high for five of nine films with much La or Zr, and only 0.4 to 0.6 of the four highest measured constants, those of Nb₂O₅, SrTa₂O₆, LaLuO₃ and a bismuth borate.", "electronic_dielectric_constant": 4.71, "static_dielectric_constant": 18.5, "mean_born_charges_e": {"Ba": 2.85, "Bi": 3.54, "O": -2.34, "Pb": 2.75, "Te": 3.31}}, "run_times": ["r²SCAN+rVV10 relaxation, perturbation theory with a field and Allen–Feldman sums in our DFT code, 6 runs (97 to 101 atoms): 810 to 2,319 s each on 16 vCPUs (AMD EPYC)."]}